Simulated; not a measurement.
{"formula": "Ba2IrN2", "space_group": "I4/mmm", "property": "magnetic moments under pressure", "method": {"name": "r²SCAN, from cells of slightly less and more volume with the shape and atoms relaxed, at 0 K", "program": "dft", "known_error": "In our tests of r²SCAN on three strongly magnetic metals, the net moment's fall with pressure was within 12% of the measured one in two of them, but three times too small in YFe₂, and in 29 crystals whose d ln m/d ln V was 1 or more, another meta-GGA found no magnetic order in half, and typically differed by a factor of two in the rest."}, "notes": ["The values leave out spin–orbit coupling."], "caution": "The crystal's structure or ground state is in some doubt; see the notes after the results.", "structure": {"cell": {"a": 4.19, "c": 12.852}, "sites": [["Ba", "4e", 0, 0, 0.3592], ["Ir", "2a", 0, 0, 0], ["N", "4e", 0, 0, 0.1426]], "relaxed_in": "r²SCAN", "starting_structure": "a calculated one, made by putting other elements into a structure from the Materials Project or the Crystallography Open Database and relaxing it with the learned potential PET-OMat"}, "values": {"log_moment_slope_with_log_volume": 1.7, "hydrostatic_bulk_modulus_GPa": 62.4}, "ground_state": {"method": "r²SCAN", "program": "dft", "energy_above_hull_meV_per_atom": 33, "magnetic_order": "ferromagnetic"}, "notes_on_the_results": {"notes": ["With 2% less and more volume (steps of 0.02 in ln V), and the shape and atoms relaxed, in the same magnetic order, the pressure changes by +1.31 and −1.19 GPa, which is a bulk modulus of 62.4 GPa. Each 1% of volume changes a by 0.38% and c by 0.24%.", "The integral of the spin density's size, which is 0.14 μB per atom, changes by −3.39% when squeezed and by +3.42% when stretched, so d ln m/d ln V is 1.70. The net moment changes by −0.022 and +0.023 μB per formula unit.", "The remaining notes are on the crystal's structure and ground state.", "DFT often gives a metal weak moments that the real one lacks, so this one's may not be real."]}, "run_times": {"this_property": ["r²SCAN relaxation in a fixed cell, 5 runs (5 atoms, 800 k-points, spin-polarised): from 9 s (1 step) to 17 s (4 steps) on 16 vCPUs (AMD EPYC), summing to 57 s."]}}